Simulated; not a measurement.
{"material": "amorphous Al₀.₉Ta₀.₁O₁.₆ on 4H-SiC", "family": "amorphous insulators on GaN and silicon carbide", "design": {"channel": "4H-SiC", "host": "Al", "guest": "Ta", "share": 0.1, "nitrogen": 0}, "what": "one periodic stack of amorphous Al₀.₉Ta₀.₁O₁.₆ and 4H-SiC(0001), with two interfaces", "formula": "Al38Ta4C120H24O79Si120", "method": "Quenched from the melt with the learned potential PET-MAD, and partly relaxed in r²SCAN with the channel's inner planes held. The barriers use this stack's line-up, HSE06 edges for the channel, and dielectric-dependent PBE0 edges for the vibrating glass. The channel is two mirrored halves, whose backs are capped with hydrogen and face each other across a gap.", "check_against_measurements": {"summary": "Barriers for holes were compared with 18 photoemission values from three groups, mostly of simple oxides on GaN. A change of insulator within one group's values was 0.63 eV off, against 1.03 eV for predicting no change, but among the metal oxides alone it was hardly better than predicting no change. Barriers for electrons failed the same check (1.6 eV off, no better than no change), and oxynitrides, the interface's own dipole and the other properties are unchecked.", "properties": {"barrier for holes": {"bar": "missed, with an error in a change of 0.63 eV, where 0.5 was allowed and predicting no change gives 1.03", "least_change_taken_as_resolved": "0.65 eV"}}, "failed": {"barrier for electrons": "an error in a change of 1.63 eV, against a bar of 0.50 and 1.60 for predicting no change"}}, "known_limit": "Against 12 measured cases on GaN and SiC, ten of this method's conduction edges were within about 0.8 eV, as often high as low. MgO's was about 3 eV too low, and that of an oxide of Al and Ti 1.5 eV too high. So a change in the barrier for electrons between insulators was no better than predicting none.", "caveats": ["By our own rule, a cell is partly crystallised if its cations' strongest Bragg peak is over half a perfect crystal's. Glassy ones have 0.15 to 0.4 of it, and some lie between.", "The hybrid's gaps of these glasses can miss those of real films by about 2 eV either way. Silica's is 9.9 eV against a measured 8.9 (Afanas'ev and Stesmans, 2000), and MgO's barriers on GaN are 2.3 eV for holes and 0.1 for electrons, against a measured 1.2 and 2.8 (Supardan and colleagues, 2019)."], "against_photoemission": "This very pair wasn't compared. In the check's Al₂O₃ on 4H-SiC, the insulator's conduction edge over the channel's valence edge is 0.82 eV below one group's measured value, and the barrier for holes is 0.71 eV above one group's measured value. This design may miss by another amount.", "quench_ps": 14.1, "partly_crystallised": false, "strongest_bragg_peak_of_the_cations": 0.242, "barriers_ev": {"electrons": 1.669, "holes": 2.348}, "r2scan_gap_at_one_k_point_ev": 2.074, "largest_force_left_ev_angstrom": 0.097, "structure_from_learned_potential": {"lattice_angstrom": [[9.228, 5.328, 0.0], [-9.228, 5.328, 0.0], [0.0, 0.0, 44.907]], "sites_fractional": [["Si", 0.0019, 0.5018, 0.6093], ["Si", 0.167, 0.8333, 0.6096], ["Si", 0.0012, 0.0031, 0.6109], ["Si", 0.1709, 0.3337, 0.61], ["Si", 0.334, 0.6672, 0.6102], ["Si", 0.3378, 0.1674, 0.6101], ["Si", 0.498, 0.4976, 0.6098], ["Si", 0.6692, 0.8391, 0.6105], ["Si", 0.5035, 0.0034, 0.6098], ["Si", 0.6721, 0.3363, 0.6083], ["Si", 0.8379, 0.6724, 0.6125], ["Si", 0.8347, 0.1699, 0.6085], ["C", 0.1676, 0.6666, 0.5955], ["C", 0.3353, 0.0003, 0.5965], ["C", 0.17, 0.1672, 0.5966], ["C", 0.334, 0.5011, 0.596], ["C", 0.501, 0.8349, 0.5968], ["C", 0.5034, 0.3343, 0.5957], ["C", 0.6683, 0.6686, 0.5984], ["C", 0.8356, 0.0033, 0.5958], ["C", 0.669, 0.1684, 0.5948], ["C", 0.8371, 0.5055, 0.5967], ["C", 0.0009, 0.8365, 0.5968], ["C", 0.0035, 0.3354, 0.5965], ["Si", 0.1666, 0.6664, 0.5539], ["Si", 0.3335, 0.0, 0.5542], ["Si", 0.1671, 0.1664, 0.5543], ["Si", 0.3331, 0.5001, 0.554], ["Si", 0.5001, 0.8336, 0.5543], ["Si", 0.5003, 0.3333, 0.5539], ["Si", 0.6672, 0.6671, 0.5549], ["Si", 0.8336, 0.0004, 0.554], ["Si", 0.6667, 0.1665, 0.5534], ["Si", 0.8341, 0.5017, 0.5542], ["Si", 0.9998, 0.8339, 0.5545], ["Si", 0.0008, 0.3338, 0.554], ["C", 0.1667, 0.5, 0.5403], ["C", 0.3333, 0.8333, 0.5403], ["C", 0.1667, 1.0, 0.5403], ["C", 0.3333, 0.3333, 0.5403], ["C", 0.5, 0.6667, 0.5403], ["C", 0.5, 0.1667, 0.5403], ["C", 0.6667, 0.5, 0.5403], ["C", 0.8333, 0.8333, 0.5403], ["C", 0.6667, 1.0, 0.5403], ["C", 0.8333, 0.3333, 0.5403], ["C", 0.0, 0.6667, 0.5403], ["C", 0.0, 0.1667, 0.5403], ["Si", 0.1667, 0.5, 0.4981], ["Si", 0.3333, 0.8333, 0.4981], ["Si", 0.1667, 1.0, 0.4981], ["Si", 0.3333, 0.3333, 0.4981], ["Si", 0.5, 0.6667, 0.4981], ["Si", 0.5, 0.1667, 0.4981], ["Si", 0.6667, 0.5, 0.4981], ["Si", 0.8333, 0.8333, 0.4981], ["Si", 0.6667, 1.0, 0.4981], ["Si", 0.8333, 0.3333, 0.4981], ["Si", 0.0, 0.6667, 0.4981], ["Si", 0.0, 0.1667, 0.4981], ["C", 0.1667, 0.6667, 0.4841], ["C", 0.3333, 0.0, 0.4841], ["C", 0.1667, 0.1667, 0.4841], ["C", 0.3333, 0.5, 0.4841], ["C", 0.5, 0.8333, 0.4841], ["C", 0.5, 0.3333, 0.4841], ["C", 0.6667, 0.6667, 0.4841], ["C", 0.8333, 0.0, 0.4841], ["C", 0.6667, 0.1667, 0.4841], ["C", 0.8333, 0.5, 0.4841], ["C", 0.0, 0.8333, 0.4841], ["C", 0.0, 0.3333, 0.4841], ["Si", 0.1667, 0.6667, 0.442], ["Si", 0.3333, 0.0, 0.442], ["Si", 0.1667, 0.1667, 0.442], ["Si", 0.3333, 0.5, 0.442], ["Si", 0.5, 0.8333, 0.442], ["Si", 0.5, 0.3333, 0.442], ["Si", 0.6667, 0.6667, 0.442], ["Si", 0.8333, 0.0, 0.442], ["Si", 0.6667, 0.1667, 0.442], ["Si", 0.8333, 0.5, 0.442], ["Si", 0.0, 0.8333, 0.442], ["Si", 0.0, 0.3333, 0.442], ["C", 1.0, 0.5, 0.4281], ["C", 0.1667, 0.8333, 0.4281], ["C", 0.0, 0.0, 0.4281], ["C", 0.1667, 0.3333, 0.4281], ["C", 0.3333, 0.6667, 0.4281], ["C", 0.3333, 0.1667, 0.4281], ["C", 0.5, 0.5, 0.4281], ["C", 0.6667, 0.8333, 0.4281], ["C", 0.5, 1.0, 0.4281], ["C", 0.6667, 0.3333, 0.4281], ["C", 0.8333, 0.6667, 0.4281], ["C", 0.8333, 0.1667, 0.4281], ["Si", 1.0, 0.5, 0.386], ["Si", 0.1667, 0.8333, 0.386], ["Si", 0.0, 0.0, 0.386], ["Si", 0.1667, 0.3333, 0.386], ["Si", 0.3333, 0.6667, 0.386], ["Si", 0.3333, 0.1667, 0.386], ["Si", 0.5, 0.5, 0.386], ["Si", 0.6667, 0.8333, 0.386], ["Si", 0.5, 1.0, 0.386], ["Si", 0.6667, 0.3333, 0.386], ["Si", 0.8333, 0.6667, 0.386], ["Si", 0.8333, 0.1667, 0.386], ["C", 0.1667, 0.6667, 0.3719], ["C", 0.3333, 0.0, 0.3719], ["C", 0.1667, 0.1667, 0.3719], ["C", 0.3333, 0.5, 0.3719], ["C", 0.5, 0.8333, 0.3719], ["C", 0.5, 0.3333, 0.3719], ["C", 0.6667, 0.6667, 0.3719], ["C", 0.8333, 0.0, 0.3719], ["C", 0.6667, 0.1667, 0.3719], ["C", 0.8333, 0.5, 0.3719], ["C", 0.0, 0.8333, 0.3719], ["C", 0.0, 0.3333, 0.3719], ["H", 0.1667, 0.6667, 0.3481], ["H", 0.3333, 0.0, 0.3481], ["H", 0.1667, 0.1667, 0.3481], ["H", 0.3333, 0.5, 0.3481], ["H", 0.5, 0.8333, 0.3481], ["H", 0.5, 0.3333, 0.3481], ["H", 0.6667, 0.6667, 0.3481], ["H", 0.8333, 0.0, 0.3481], ["H", 0.6667, 0.1667, 0.3481], ["H", 0.8333, 0.5, 0.3481], ["H", 0.0, 0.8333, 0.3481], ["H", 0.0, 0.3333, 0.3481], ["Si", 0.0063, 0.5069, 0.9996], ["Si", 0.1656, 0.8408, 0.0008], ["Si", 0.9971, 0.0002, 0.9988], ["Si", 0.1728, 0.3386, 0.9998], ["Si", 0.3353, 0.6691, 0.0022], ["Si", 0.3313, 0.1686, 0.9982], ["Si", 0.5003, 0.5011, 0.9992], ["Si", 0.6674, 0.8372, 0.0018], ["Si", 0.4942, 0.003, 0.9994], ["Si", 0.6671, 0.3384, 0.999], ["Si", 0.8308, 0.67, 0.9994], ["Si", 0.8343, 0.1788, 0.9971], ["C", 0.1688, 0.6721, 0.0139], ["C", 0.3332, 0.0057, 0.0143], ["C", 0.1648, 0.1666, 0.0131], ["C", 0.3372, 0.5042, 0.0148], ["C", 0.5008, 0.8386, 0.0142], ["C", 0.4993, 0.3349, 0.0133], ["C", 0.6652, 0.6684, 0.0142], ["C", 0.8339, 0.0076, 0.0126], ["C", 0.6644, 0.1695, 0.0125], ["C", 0.8363, 0.5044, 0.0129], ["C", 0.9959, 0.8348, 0.0141], ["C", 0.0035, 0.3388, 0.0131], ["Si", 0.1664, 0.6671, 0.0562], ["Si", 0.3338, 0.0019, 0.0561], ["Si", 0.1662, 0.1661, 0.0555], ["Si", 0.3342, 0.5004, 0.0564], ["Si", 0.5002, 0.8345, 0.0564], ["Si", 0.4997, 0.3332, 0.0556], ["Si", 0.6662, 0.6665, 0.0562], ["Si", 0.834, 0.0022, 0.0555], ["Si", 0.6661, 0.1671, 0.0553], ["Si", 0.834, 0.5008, 0.0556], ["Si", 0.9989, 0.8336, 0.056], ["Si", 0.0004, 0.3339, 0.0555], ["C", 0.1667, 0.5, 0.07], ["C", 0.3333, 0.8333, 0.07], ["C", 0.1667, 1.0, 0.07], ["C", 0.3333, 0.3333, 0.07], ["C", 0.5, 0.6667, 0.07], ["C", 0.5, 0.1667, 0.07], ["C", 0.6667, 0.5, 0.07], ["C", 0.8333, 0.8333, 0.07], ["C", 0.6667, 1.0, 0.07], ["C", 0.8333, 0.3333, 0.07], ["C", 0.0, 0.6667, 0.07], ["C", 0.0, 0.1667, 0.07], ["Si", 0.1667, 0.5, 0.1121], ["Si", 0.3333, 0.8333, 0.1121], ["Si", 0.1667, 1.0, 0.1121], ["Si", 0.3333, 0.3333, 0.1121], ["Si", 0.5, 0.6667, 0.1121], ["Si", 0.5, 0.1667, 0.1121], ["Si", 0.6667, 0.5, 0.1121], ["Si", 0.8333, 0.8333, 0.1121], ["Si", 0.6667, 1.0, 0.1121], ["Si", 0.8333, 0.3333, 0.1121], ["Si", 0.0, 0.6667, 0.1121], ["Si", 0.0, 0.1667, 0.1121], ["C", 0.1667, 0.6667, 0.1262], ["C", 0.3333, 0.0, 0.1262], ["C", 0.1667, 0.1667, 0.1262], ["C", 0.3333, 0.5, 0.1262], ["C", 0.5, 0.8333, 0.1262], ["C", 0.5, 0.3333, 0.1262], ["C", 0.6667, 0.6667, 0.1262], ["C", 0.8333, 0.0, 0.1262], ["C", 0.6667, 0.1667, 0.1262], ["C", 0.8333, 0.5, 0.1262], ["C", 0.0, 0.8333, 0.1262], ["C", 0.0, 0.3333, 0.1262], ["Si", 0.1667, 0.6667, 0.1682], ["Si", 0.3333, 0.0, 0.1682], ["Si", 0.1667, 0.1667, 0.1682], ["Si", 0.3333, 0.5, 0.1682], ["Si", 0.5, 0.8333, 0.1682], ["Si", 0.5, 0.3333, 0.1682], ["Si", 0.6667, 0.6667, 0.1682], ["Si", 0.8333, 0.0, 0.1682], ["Si", 0.6667, 0.1667, 0.1682], ["Si", 0.8333, 0.5, 0.1682], ["Si", 0.0, 0.8333, 0.1682], ["Si", 0.0, 0.3333, 0.1682], ["C", 1.0, 0.5, 0.1821], ["C", 0.1667, 0.8333, 0.1821], ["C", 0.0, 0.0, 0.1821], ["C", 0.1667, 0.3333, 0.1821], ["C", 0.3333, 0.6667, 0.1821], ["C", 0.3333, 0.1667, 0.1821], ["C", 0.5, 0.5, 0.1821], ["C", 0.6667, 0.8333, 0.1821], ["C", 0.5, 1.0, 0.1821], ["C", 0.6667, 0.3333, 0.1821], ["C", 0.8333, 0.6667, 0.1821], ["C", 0.8333, 0.1667, 0.1821], ["Si", 1.0, 0.5, 0.2243], ["Si", 0.1667, 0.8333, 0.2243], ["Si", 0.0, 0.0, 0.2243], ["Si", 0.1667, 0.3333, 0.2243], ["Si", 0.3333, 0.6667, 0.2243], ["Si", 0.3333, 0.1667, 0.2243], ["Si", 0.5, 0.5, 0.2243], ["Si", 0.6667, 0.8333, 0.2243], ["Si", 0.5, 1.0, 0.2243], ["Si", 0.6667, 0.3333, 0.2243], ["Si", 0.8333, 0.6667, 0.2243], ["Si", 0.8333, 0.1667, 0.2243], ["C", 0.1667, 0.6667, 0.2383], ["C", 0.3333, 0.0, 0.2383], ["C", 0.1667, 0.1667, 0.2383], ["C", 0.3333, 0.5, 0.2383], ["C", 0.5, 0.8333, 0.2383], ["C", 0.5, 0.3333, 0.2383], ["C", 0.6667, 0.6667, 0.2383], ["C", 0.8333, 0.0, 0.2383], ["C", 0.6667, 0.1667, 0.2383], ["C", 0.8333, 0.5, 0.2383], ["C", 0.0, 0.8333, 0.2383], ["C", 0.0, 0.3333, 0.2383], ["H", 0.1667, 0.6667, 0.2621], ["H", 0.3333, 0.0, 0.2621], ["H", 0.1667, 0.1667, 0.2621], ["H", 0.3333, 0.5, 0.2621], ["H", 0.5, 0.8333, 0.2621], ["H", 0.5, 0.3333, 0.2621], ["H", 0.6667, 0.6667, 0.2621], ["H", 0.8333, 0.0, 0.2621], ["H", 0.6667, 0.1667, 0.2621], ["H", 0.8333, 0.5, 0.2621], ["H", 0.0, 0.8333, 0.2621], ["H", 0.0, 0.3333, 0.2621], ["Al", 0.3259, 0.3257, 0.9409], ["Al", 0.7482, 0.7174, 0.7323], ["O", 0.8924, 0.52, 0.8501], ["O", 0.6187, 0.262, 0.7422], ["Al", 0.8497, 0.3692, 0.9419], ["Al", 0.4968, 0.715, 0.7106], ["O", 0.1485, 0.8191, 0.8672], ["O", 0.7936, 0.4773, 0.9171], ["O", 0.4696, 0.9771, 0.9623], ["Al", 0.9463, 0.7088, 0.7771], ["O", 0.2422, 0.7694, 0.9225], ["Al", 0.2796, 0.9497, 0.9359], ["O", 0.0709, 0.2931, 0.8614], ["O", 0.0199, 0.5131, 0.9617], ["O", 0.5569, 0.5105, 0.8593], ["O", 0.3504, 0.723, 0.736], ["O", 0.3762, 0.186, 0.8558], ["O", 0.3445, 0.6771, 0.965], ["Al", 0.6768, 0.0099, 0.6705], ["O", 0.3561, 0.9768, 0.7221], ["Al", 0.8131, 0.4075, 0.8159], ["O", 0.86, 0.9541, 0.9139], ["O", 0.7181, 0.1077, 0.8852], ["O", 0.4938, 0.3098, 0.6911], ["O", 0.8211, 0.4723, 0.6926], ["O", 0.9761, 0.3081, 0.6927], ["O", 0.5187, 0.0442, 0.8384], ["O", 0.8245, 0.5234, 0.7852], ["O", 0.1311, 0.2488, 0.8033], ["Al", 0.2258, 0.7852, 0.7276], ["O", 0.1689, 0.3173, 0.6469], ["O", 0.0519, 0.7729, 0.8103], ["O", 0.1611, 0.8126, 0.6454], ["O", 0.3572, 0.5763, 0.7922], ["Al", 0.9305, 0.1862, 0.7909], ["O", 0.6847, 0.3593, 0.9625], ["O", 0.1567, 0.235, 0.9162], ["O", 0.9288, 0.1693, 0.7528], ["O", 0.8366, 0.1811, 0.6459], ["Al", 0.0575, 0.1563, 0.8402], ["O", 0.5799, 0.9761, 0.7606], ["O", 0.602, 0.8306, 0.8094], ["Al", 0.635, 0.4037, 0.7722], ["O", 0.3555, 0.8224, 0.7985], ["O", 0.6579, 0.8321, 0.9644], ["Al", 0.4561, 0.1581, 0.8218], ["O", 0.9332, 0.3588, 0.9067], ["O", 0.3787, 0.524, 0.6974], ["O", 0.3256, 0.1687, 0.9612], ["O", 0.89, 0.0453, 0.8181], ["Al", 0.5005, 0.3481, 0.8762], ["Al", 0.5216, 0.1899, 0.6638], ["Al", 0.4732, 0.8634, 0.8317], ["O", 0.4524, 0.3729, 0.7754], ["O", 0.5236, 0.027, 0.6465], ["Al", 0.1906, 0.6002, 0.9394], ["O", 0.2056, 0.3559, 0.9649], ["O", 0.542, 0.8474, 0.9129], ["O", 0.4677, 0.4727, 0.6454], ["O", 0.5519, 0.9076, 0.7002], ["Al", 0.2242, 0.8764, 0.793], ["O", 0.1639, 0.9926, 0.9138], ["O", 0.5017, 0.4863, 0.9624], ["Al", 0.294, 0.8026, 0.8853], ["O", 0.8866, 0.3059, 0.8055], ["O", 0.6586, 0.7254, 0.6969], ["Al", 0.6562, 0.3939, 0.7131], ["Ta", 0.2901, 0.3873, 0.7808], ["O", 0.6971, 0.6661, 0.9136], ["O", 0.8397, 0.0224, 0.6879], ["O", 0.6603, 0.1769, 0.6898], ["O", 0.3713, 0.7517, 0.8588], ["O", 0.6815, 0.3275, 0.6448], ["Al", 0.8497, 0.3399, 0.6722], ["Al", 0.7712, 0.8694, 0.83], ["O", 0.975, 0.9781, 0.9621], ["Al", 0.5635, 0.1075, 0.8764], ["Al", 0.2203, 0.0173, 0.875], ["Al", 0.6769, 0.6741, 0.8741], ["O", 0.9899, 0.0102, 0.6472], ["O", 0.6179, 0.309, 0.8077], ["Al", 0.0459, 0.054, 0.9256], ["O", 0.8363, 0.2126, 0.9617], ["O", 0.2076, 0.3834, 0.7452], ["Al", 0.4998, 0.8353, 0.9488], ["O", 0.5799, 0.7166, 0.7476], ["O", 0.3192, 0.663, 0.6466], ["Ta", 0.3422, 0.3615, 0.6777], ["O", 0.3896, 0.0033, 0.8949], ["O", 0.1542, 0.2192, 0.6969], ["O", 0.4745, 0.3628, 0.9148], ["O", 0.6783, 0.8398, 0.8641], ["Al", 0.984, 0.7232, 0.8466], ["O", 0.8479, 0.6891, 0.6494], ["O", 0.3589, 0.1739, 0.6466], ["Al", 0.7903, 0.8076, 0.9414], ["Al", 0.0481, 0.2639, 0.725], ["Al", 0.8154, 0.8481, 0.6755], ["Al", 0.7074, 0.9505, 0.8957], ["Al", 0.0007, 0.1668, 0.67], ["O", 0.6798, 0.8634, 0.6467], ["Al", 0.9308, 0.6619, 0.6839], ["O", 0.2235, 0.5153, 0.9112], ["O", 0.8076, 0.6718, 0.9629], ["O", 0.113, 0.688, 0.6963], ["Al", 0.6501, 0.4938, 0.936], ["Ta", 0.5516, 0.0606, 0.7281], ["O", 0.0027, 0.5042, 0.6472], ["Al", 0.0958, 0.3487, 0.8976], ["O", 0.1654, 0.8572, 0.9658], ["O", 0.8542, 0.789, 0.7641], ["O", 0.0848, 0.0267, 0.8557], ["O", 0.828, 0.7451, 0.8453], ["Al", 0.8269, 0.4099, 0.8841], ["O", 0.3196, 0.0598, 0.7967], ["O", 0.6753, 0.5243, 0.738], ["O", 0.1263, 0.78, 0.7587], ["Al", 0.171, 0.6667, 0.6609], ["O", 0.9057, 0.7874, 0.703], ["O", 0.6407, 0.298, 0.8734], ["Ta", 0.4749, 0.7654, 0.7742]]}, "structure_after_r2scan": {"lattice_angstrom": [[9.228, 5.328, 0.0], [-9.228, 5.328, 0.0], [0.0, 0.0, 44.907]], "sites_fractional": [["Si", 0.9991, 0.4978, 0.6096], ["Si", 0.1651, 0.8304, 0.61], ["Si", 0.9996, 0.9997, 0.6108], ["Si", 0.1685, 0.33, 0.6102], ["Si", 0.3323, 0.6639, 0.6107], ["Si", 0.3355, 0.1642, 0.61], ["Si", 0.4955, 0.4941, 0.6104], ["Si", 0.6669, 0.8349, 0.6106], ["Si", 0.5011, 0.9993, 0.6098], ["Si", 0.6694, 0.3324, 0.6088], ["Si", 0.8354, 0.6692, 0.6128], ["Si", 0.8323, 0.1658, 0.6087], ["C", 0.1657, 0.6636, 0.5958], ["C", 0.3333, 0.9973, 0.5965], ["C", 0.1684, 0.1646, 0.5965], ["C", 0.3322, 0.4984, 0.5963], ["C", 0.4992, 0.8316, 0.5969], ["C", 0.5018, 0.3318, 0.5959], ["C", 0.666, 0.6651, 0.5985], ["C", 0.8334, 0.9998, 0.5958], ["C", 0.667, 0.1652, 0.595], ["C", 0.8345, 0.5022, 0.5971], ["C", 0.9993, 0.8333, 0.5969], ["C", 0.0013, 0.3322, 0.5967], ["Si", 0.1663, 0.6658, 0.5541], ["Si", 0.3332, 0.9994, 0.5543], ["Si", 0.167, 0.166, 0.5543], ["Si", 0.3328, 0.4996, 0.5543], ["Si", 0.4997, 0.8329, 0.5544], ["Si", 0.5002, 0.333, 0.5541], ["Si", 0.6667, 0.6663, 0.5551], ["Si", 0.8332, 0.9999, 0.5541], ["Si", 0.6665, 0.166, 0.5536], ["Si", 0.8336, 0.5011, 0.5544], ["Si", 0.9995, 0.8332, 0.5546], ["Si", 0.0006, 0.3333, 0.5541], ["C", 0.1667, 0.5, 0.5403], ["C", 0.3333, 0.8333, 0.5403], ["C", 0.1667, 1.0, 0.5403], ["C", 0.3333, 0.3333, 0.5403], ["C", 0.5, 0.6667, 0.5403], ["C", 0.5, 0.1667, 0.5403], ["C", 0.6667, 0.5, 0.5403], ["C", 0.8333, 0.8333, 0.5403], ["C", 0.6667, 1.0, 0.5403], ["C", 0.8333, 0.3333, 0.5403], ["C", 0.0, 0.6667, 0.5403], ["C", 0.0, 0.1667, 0.5403], ["Si", 0.1667, 0.5, 0.4981], ["Si", 0.3333, 0.8333, 0.4981], ["Si", 0.1667, 1.0, 0.4981], ["Si", 0.3333, 0.3333, 0.4981], ["Si", 0.5, 0.6667, 0.4981], ["Si", 0.5, 0.1667, 0.4981], ["Si", 0.6667, 0.5, 0.4981], ["Si", 0.8333, 0.8333, 0.4981], ["Si", 0.6667, 1.0, 0.4981], ["Si", 0.8333, 0.3333, 0.4981], ["Si", 0.0, 0.6667, 0.4981], ["Si", 0.0, 0.1667, 0.4981], ["C", 0.1667, 0.6667, 0.4841], ["C", 0.3333, 0.0, 0.4841], ["C", 0.1667, 0.1667, 0.4841], ["C", 0.3333, 0.5, 0.4841], ["C", 0.5, 0.8333, 0.4841], ["C", 0.5, 0.3333, 0.4841], ["C", 0.6667, 0.6667, 0.4841], ["C", 0.8333, 0.0, 0.4841], ["C", 0.6667, 0.1667, 0.4841], ["C", 0.8333, 0.5, 0.4841], ["C", 0.0, 0.8333, 0.4841], ["C", 0.0, 0.3333, 0.4841], ["Si", 0.1667, 0.6667, 0.442], ["Si", 0.3333, 0.0, 0.442], ["Si", 0.1667, 0.1667, 0.442], ["Si", 0.3333, 0.5, 0.442], ["Si", 0.5, 0.8333, 0.442], ["Si", 0.5, 0.3333, 0.442], ["Si", 0.6667, 0.6667, 0.442], ["Si", 0.8333, 0.0, 0.442], ["Si", 0.6667, 0.1667, 0.442], ["Si", 0.8333, 0.5, 0.442], ["Si", 0.0, 0.8333, 0.442], ["Si", 0.0, 0.3333, 0.442], ["C", 1.0, 0.5, 0.4281], ["C", 0.1667, 0.8333, 0.4281], ["C", 0.0, 0.0, 0.4281], ["C", 0.1667, 0.3333, 0.4281], ["C", 0.3333, 0.6667, 0.4281], ["C", 0.3333, 0.1667, 0.4281], ["C", 0.5, 0.5, 0.4281], ["C", 0.6667, 0.8333, 0.4281], ["C", 0.5, 1.0, 0.4281], ["C", 0.6667, 0.3333, 0.4281], ["C", 0.8333, 0.6667, 0.4281], ["C", 0.8333, 0.1667, 0.4281], ["Si", 1.0, 0.5, 0.386], ["Si", 0.1667, 0.8333, 0.386], ["Si", 0.0, 0.0, 0.386], ["Si", 0.1667, 0.3333, 0.386], ["Si", 0.3333, 0.6667, 0.386], ["Si", 0.3333, 0.1667, 0.386], ["Si", 0.5, 0.5, 0.386], ["Si", 0.6667, 0.8333, 0.386], ["Si", 0.5, 1.0, 0.386], ["Si", 0.6667, 0.3333, 0.386], ["Si", 0.8333, 0.6667, 0.386], ["Si", 0.8333, 0.1667, 0.386], ["C", 0.1667, 0.6667, 0.3719], ["C", 0.3333, 0.0, 0.3719], ["C", 0.1667, 0.1667, 0.3719], ["C", 0.3333, 0.5, 0.3719], ["C", 0.5, 0.8333, 0.3719], ["C", 0.5, 0.3333, 0.3719], ["C", 0.6667, 0.6667, 0.3719], ["C", 0.8333, 0.0, 0.3719], ["C", 0.6667, 0.1667, 0.3719], ["C", 0.8333, 0.5, 0.3719], ["C", 0.0, 0.8333, 0.3719], ["C", 0.0, 0.3333, 0.3719], ["H", 0.1667, 0.6667, 0.3481], ["H", 0.3333, 0.0, 0.3481], ["H", 0.1667, 0.1667, 0.3481], ["H", 0.3333, 0.5, 0.3481], ["H", 0.5, 0.8333, 0.3481], ["H", 0.5, 0.3333, 0.3481], ["H", 0.6667, 0.6667, 0.3481], ["H", 0.8333, 0.0, 0.3481], ["H", 0.6667, 0.1667, 0.3481], ["H", 0.8333, 0.5, 0.3481], ["H", 0.0, 0.8333, 0.3481], ["H", 0.0, 0.3333, 0.3481], ["Si", 0.0039, 0.5026, 0.9999], ["Si", 0.1648, 0.8375, 0.0008], ["Si", 0.9965, 0.9974, 0.9992], ["Si", 0.1707, 0.3364, 0.0001], ["Si", 0.3337, 0.665, 0.0025], ["Si", 0.3295, 0.1665, 0.9989], ["Si", 0.4992, 0.4977, 0.9996], ["Si", 0.6665, 0.8334, 0.002], ["Si", 0.4927, 0.9988, 0.9993], ["Si", 0.6651, 0.3347, 0.9996], ["Si", 0.8303, 0.6669, 0.9998], ["Si", 0.8325, 0.1744, 0.9977], ["C", 0.1673, 0.6689, 0.014], ["C", 0.3322, 0.0028, 0.0143], ["C", 0.1631, 0.165, 0.0134], ["C", 0.336, 0.5012, 0.0151], ["C", 0.4998, 0.8352, 0.0142], ["C", 0.4984, 0.3323, 0.0138], ["C", 0.6646, 0.6656, 0.0144], ["C", 0.8325, 0.0043, 0.0127], ["C", 0.6625, 0.1658, 0.0128], ["C", 0.8349, 0.5014, 0.0131], ["C", 0.9959, 0.8322, 0.0143], ["C", 0.0017, 0.3354, 0.0135], ["Si", 0.1662, 0.6665, 0.0561], ["Si", 0.3336, 0.0013, 0.056], ["Si", 0.1656, 0.1658, 0.0556], ["Si", 0.3342, 0.4999, 0.0564], ["Si", 0.5001, 0.8339, 0.0563], ["Si", 0.4995, 0.3326, 0.0557], ["Si", 0.666, 0.6659, 0.0562], ["Si", 0.8337, 0.0016, 0.0554], ["Si", 0.6654, 0.1661, 0.0553], ["Si", 0.8339, 0.5004, 0.0556], ["Si", 0.9989, 0.833, 0.056], ["Si", 0.0002, 0.3333, 0.0556], ["C", 0.1667, 0.5, 0.07], ["C", 0.3333, 0.8333, 0.07], ["C", 0.1667, 1.0, 0.07], ["C", 0.3333, 0.3333, 0.07], ["C", 0.5, 0.6667, 0.07], ["C", 0.5, 0.1667, 0.07], ["C", 0.6667, 0.5, 0.07], ["C", 0.8333, 0.8333, 0.07], ["C", 0.6667, 1.0, 0.07], ["C", 0.8333, 0.3333, 0.07], ["C", 0.0, 0.6667, 0.07], ["C", 0.0, 0.1667, 0.07], ["Si", 0.1667, 0.5, 0.1121], ["Si", 0.3333, 0.8333, 0.1121], ["Si", 0.1667, 1.0, 0.1121], ["Si", 0.3333, 0.3333, 0.1121], ["Si", 0.5, 0.6667, 0.1121], ["Si", 0.5, 0.1667, 0.1121], ["Si", 0.6667, 0.5, 0.1121], ["Si", 0.8333, 0.8333, 0.1121], ["Si", 0.6667, 1.0, 0.1121], ["Si", 0.8333, 0.3333, 0.1121], ["Si", 0.0, 0.6667, 0.1121], ["Si", 0.0, 0.1667, 0.1121], ["C", 0.1667, 0.6667, 0.1262], ["C", 0.3333, 0.0, 0.1262], ["C", 0.1667, 0.1667, 0.1262], ["C", 0.3333, 0.5, 0.1262], ["C", 0.5, 0.8333, 0.1262], ["C", 0.5, 0.3333, 0.1262], ["C", 0.6667, 0.6667, 0.1262], ["C", 0.8333, 0.0, 0.1262], ["C", 0.6667, 0.1667, 0.1262], ["C", 0.8333, 0.5, 0.1262], ["C", 0.0, 0.8333, 0.1262], ["C", 0.0, 0.3333, 0.1262], ["Si", 0.1667, 0.6667, 0.1682], ["Si", 0.3333, 0.0, 0.1682], ["Si", 0.1667, 0.1667, 0.1682], ["Si", 0.3333, 0.5, 0.1682], ["Si", 0.5, 0.8333, 0.1682], ["Si", 0.5, 0.3333, 0.1682], ["Si", 0.6667, 0.6667, 0.1682], ["Si", 0.8333, 0.0, 0.1682], ["Si", 0.6667, 0.1667, 0.1682], ["Si", 0.8333, 0.5, 0.1682], ["Si", 0.0, 0.8333, 0.1682], ["Si", 0.0, 0.3333, 0.1682], ["C", 1.0, 0.5, 0.1821], ["C", 0.1667, 0.8333, 0.1821], ["C", 0.0, 0.0, 0.1821], ["C", 0.1667, 0.3333, 0.1821], ["C", 0.3333, 0.6667, 0.1821], ["C", 0.3333, 0.1667, 0.1821], ["C", 0.5, 0.5, 0.1821], ["C", 0.6667, 0.8333, 0.1821], ["C", 0.5, 1.0, 0.1821], ["C", 0.6667, 0.3333, 0.1821], ["C", 0.8333, 0.6667, 0.1821], ["C", 0.8333, 0.1667, 0.1821], ["Si", 1.0, 0.5, 0.2243], ["Si", 0.1667, 0.8333, 0.2243], ["Si", 0.0, 0.0, 0.2243], ["Si", 0.1667, 0.3333, 0.2243], ["Si", 0.3333, 0.6667, 0.2243], ["Si", 0.3333, 0.1667, 0.2243], ["Si", 0.5, 0.5, 0.2243], ["Si", 0.6667, 0.8333, 0.2243], ["Si", 0.5, 1.0, 0.2243], ["Si", 0.6667, 0.3333, 0.2243], ["Si", 0.8333, 0.6667, 0.2243], ["Si", 0.8333, 0.1667, 0.2243], ["C", 0.1667, 0.6667, 0.2383], ["C", 0.3333, 0.0, 0.2383], ["C", 0.1667, 0.1667, 0.2383], ["C", 0.3333, 0.5, 0.2383], ["C", 0.5, 0.8333, 0.2383], ["C", 0.5, 0.3333, 0.2383], ["C", 0.6667, 0.6667, 0.2383], ["C", 0.8333, 0.0, 0.2383], ["C", 0.6667, 0.1667, 0.2383], ["C", 0.8333, 0.5, 0.2383], ["C", 0.0, 0.8333, 0.2383], ["C", 0.0, 0.3333, 0.2383], ["H", 0.1667, 0.6667, 0.2621], ["H", 0.3333, 0.0, 0.2621], ["H", 0.1667, 0.1667, 0.2621], ["H", 0.3333, 0.5, 0.2621], ["H", 0.5, 0.8333, 0.2621], ["H", 0.5, 0.3333, 0.2621], ["H", 0.6667, 0.6667, 0.2621], ["H", 0.8333, 0.0, 0.2621], ["H", 0.6667, 0.1667, 0.2621], ["H", 0.8333, 0.5, 0.2621], ["H", 0.0, 0.8333, 0.2621], ["H", 0.0, 0.3333, 0.2621], ["Al", 0.319, 0.3175, 0.9418], ["Al", 0.7389, 0.6986, 0.7327], ["O", 0.8791, 0.4942, 0.8503], ["O", 0.6116, 0.2438, 0.7426], ["Al", 0.8453, 0.3603, 0.9424], ["Al", 0.4888, 0.6985, 0.7107], ["O", 0.1355, 0.7946, 0.8677], ["O", 0.7849, 0.4617, 0.917], ["O", 0.4672, 0.9679, 0.9623], ["Al", 0.9345, 0.6837, 0.7775], ["O", 0.2312, 0.7473, 0.9229], ["Al", 0.2719, 0.9277, 0.9347], ["O", 0.0617, 0.2699, 0.8621], ["O", 0.0163, 0.5041, 0.962], ["O", 0.5432, 0.4872, 0.8603], ["O", 0.341, 0.7037, 0.7357], ["O", 0.3639, 0.1627, 0.8568], ["O", 0.3424, 0.6691, 0.9652], ["Al", 0.672, 0.9993, 0.6708], ["O", 0.3476, 0.9588, 0.7232], ["Al", 0.8014, 0.3825, 0.816], ["O", 0.8548, 0.9378, 0.9142], ["O", 0.7129, 0.0902, 0.8849], ["O", 0.4871, 0.2938, 0.6918], ["O", 0.8156, 0.4597, 0.6932], ["O", 0.9707, 0.2958, 0.6932], ["O", 0.5065, 0.0204, 0.8393], ["O", 0.8127, 0.4984, 0.7854], ["O", 0.1209, 0.228, 0.8039], ["Al", 0.217, 0.7678, 0.728], ["O", 0.1648, 0.3106, 0.6471], ["O", 0.04, 0.746, 0.8107], ["O", 0.1589, 0.8088, 0.6458], ["O", 0.3507, 0.5542, 0.7921], ["Al", 0.9212, 0.1635, 0.7909], ["O", 0.6808, 0.3535, 0.9631], ["O", 0.1484, 0.2219, 0.9176], ["O", 0.9206, 0.1486, 0.7527], ["O", 0.8337, 0.1735, 0.6462], ["Al", 0.0466, 0.1341, 0.8405], ["O", 0.5688, 0.9569, 0.7611], ["O", 0.5915, 0.809, 0.8096], ["Al", 0.6233, 0.3798, 0.7726], ["O", 0.3439, 0.7984, 0.7988], ["O", 0.6552, 0.8243, 0.9646], ["Al", 0.4445, 0.1349, 0.8228], ["O", 0.9265, 0.3441, 0.9073], ["O", 0.3737, 0.5058, 0.6983], ["O", 0.3208, 0.1694, 0.9626], ["O", 0.8801, 0.0227, 0.8182], ["Al", 0.4877, 0.3254, 0.8774], ["Al", 0.5173, 0.1797, 0.6638], ["Al", 0.4624, 0.8405, 0.8321], ["O", 0.4402, 0.3457, 0.7758], ["O", 0.5187, 0.0186, 0.6467], ["Al", 0.1873, 0.5802, 0.9401], ["O", 0.2025, 0.3589, 0.965], ["O", 0.5385, 0.8333, 0.9131], ["O", 0.4651, 0.4658, 0.646], ["O", 0.5461, 0.8933, 0.7003], ["Al", 0.2114, 0.8514, 0.7935], ["O", 0.1589, 0.9787, 0.9139], ["O", 0.4992, 0.4809, 0.9628], ["Al", 0.2802, 0.7748, 0.8854], ["O", 0.8747, 0.2804, 0.8059], ["O", 0.651, 0.7104, 0.6971], ["Al", 0.6498, 0.3766, 0.7137], ["Ta", 0.2799, 0.3637, 0.7809], ["O", 0.6871, 0.6494, 0.9139], ["O", 0.835, 0.0098, 0.688], ["O", 0.6566, 0.1641, 0.6901], ["O", 0.3601, 0.7273, 0.8589], ["O", 0.6771, 0.319, 0.6453], ["Al", 0.8455, 0.329, 0.6725], ["Al", 0.7623, 0.8463, 0.8299], ["O", 0.9742, 0.974, 0.9628], ["Al", 0.5538, 0.0836, 0.8772], ["Al", 0.2078, 0.9941, 0.8749], ["Al", 0.6642, 0.6519, 0.8745], ["O", 0.9888, 0.0053, 0.647], ["O", 0.6063, 0.2848, 0.8084], ["Al", 0.0412, 0.0398, 0.9262], ["O", 0.8318, 0.2057, 0.9624], ["O", 0.1979, 0.3621, 0.7454], ["Al", 0.4974, 0.8261, 0.949], ["O", 0.5719, 0.6999, 0.7475], ["O", 0.3164, 0.6586, 0.6471], ["Ta", 0.3362, 0.346, 0.6774], ["O", 0.3792, 0.9783, 0.8953], ["O", 0.1478, 0.2036, 0.6965], ["O", 0.4656, 0.348, 0.9157], ["O", 0.6703, 0.8196, 0.8642], ["Al", 0.9712, 0.6975, 0.8469], ["O", 0.8436, 0.6844, 0.65], ["O", 0.3551, 0.1685, 0.6466], ["Al", 0.7809, 0.7919, 0.9414], ["Al", 0.0397, 0.2448, 0.7249], ["Al", 0.8073, 0.8331, 0.6759], ["Al", 0.7031, 0.9334, 0.8954], ["Al", 0.9954, 0.1557, 0.6696], ["O", 0.6756, 0.8551, 0.647], ["Al", 0.9235, 0.649, 0.6842], ["O", 0.2173, 0.5006, 0.9104], ["O", 0.8062, 0.6653, 0.9633], ["O", 0.106, 0.6768, 0.6963], ["Al", 0.6416, 0.4786, 0.9364], ["Ta", 0.5436, 0.0418, 0.7284], ["O", 0.9987, 0.4985, 0.6475], ["Al", 0.0876, 0.332, 0.8978], ["O", 0.1647, 0.852, 0.9658], ["O", 0.8417, 0.7646, 0.7652], ["O", 0.0717, 0.003, 0.856], ["O", 0.8154, 0.7199, 0.8455], ["Al", 0.8141, 0.3866, 0.8846], ["O", 0.3065, 0.0338, 0.7983], ["O", 0.6643, 0.5047, 0.7386], ["O", 0.1151, 0.7567, 0.7591], ["Al", 0.1669, 0.6617, 0.6607], ["O", 0.8966, 0.7715, 0.7041], ["O", 0.6262, 0.2738, 0.8752], ["Ta", 0.4641, 0.7433, 0.7745]]}, "definitions": "The barrier for holes is the channel's valence edge less the insulator's, and that for electrons is the insulator's conduction edge less the channel's. By our own rule, the glass's valence edge passes over one filled level for every 20 anions, which in oxides usually puts it 0.2 to 0.7 eV under the highest, and with nitrogen can put it further. Its conduction edge passes over up to as many empty levels that are spread over fewer than ten atoms.", "run_times": ["r²SCAN and HSE06 on the channel's crystal (8 atoms): 8 s on 16 vCPUs (Intel Xeon).", "melt, quench and vibrations of the glass with PET-MAD, 6 runs (120 atoms): 1,662 to 2,682 s each on 4 vCPUs (AMD EPYC).", "r²SCAN relaxation of the glass in the DFT code, 6 runs (120 atoms): 97 to 299 s each on 16 vCPUs (AMD EPYC, Intel Xeon).", "levels of the glass in the DFT code, once with HSE06 and twice with dielectric-dependent PBE0, 6 runs (120 atoms): 149 to 371 s each on 16 vCPUs (AMD EPYC, Intel Xeon).", "melt and quench of the insulator on the channel with PET-MAD, 10 runs (289 atoms): 625 to 1,471 s each on 16 vCPUs (AMD EPYC, Intel Xeon).", "r²SCAN relaxation of the stack in the DFT code, 10 runs (385 atoms): 147 to 243 s each on 16 vCPUs (AMD EPYC)."]}